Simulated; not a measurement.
{"formula": "Na2NdYSe4", "space_group": "P2/m", "property": "relaxed structure and formation energy", "method": {"name": "r²SCAN+rVV10", "program": "our DFT code"}, "notes": ["A learned potential took the relaxation's first steps, and DFT finished it. No distortion of lower symmetry was looked for, except any that an order of spins or orbitals brings, so the crystal may be unstable against one.", "The hull is built from a list of measured and predicted phases of these elements, in the same method. Most of those were relaxed by a learned potential and then loosely by DFT, which in a few left the potential's cell as it was.", "A label such as Na1 counts that element's sites, in the structure's order.", "The formation energy is relative to bcc Na, double hcp Nd, hcp Y (ferromagnetic in r²SCAN+rVV10, unlike the real metal; the moments lower that metal by about 40 meV per Y atom) and trigonal Se.", "Our list of phases has no other structure of this formula, so none was compared.", "Nd is calculated as trivalent, with its 4f electrons held in the core, so their moment and levels are left out. Its PAW file is pslibrary's, regenerated with an added f projector that was set by agreement with VASP.", "Holding 4f in the core leaves false steps in formation energy from one lanthanide to the next. The energy above the hull mostly cancels these steps. A frozen 4f shell overstates the lanthanides' contraction. In our r²SCAN tests against measured cells, insulators' volumes were typically 2% too large with Pr or Nd and 1 to 2% too small with Dy to Tm, against 0.5% too large with Y, La or Lu.", "The gap in r²SCAN+rVV10 is usually too narrow, but the 4f levels that are left out, above all Pr's and Tb's, can really lie inside a wide gap, and make the real one narrower still."], "values": {"formation_energy_eV_per_atom": -1.973, "energy_above_hull_meV_per_atom": 4, "band_gap_eV": 2.11, "gap_is_direct": true, "least_direct_gap_eV": 2.11, "density_g_per_cm3": 4.75, "volume_Å3_per_atom": 26.03, "magnetic_order_without_4f_moments": "none", "dimensions_of_bonding": 3, "is_polar": false, "nearest_neighbours_Å": {"Y–Se": 2.88, "Nd–Se": 2.94, "Na–Se": 2.99}, "neighbours": {"Na1": "6 Se (4 at 3.04 and 2 at 3.05 Å) [NaSe₆ octahedron, angles 87 to 93°]", "Na2": "6 Se at 2.99 Å [NaSe₆ octahedron, angles 87 to 93°]", "Nd": "6 Se (4 at 2.94 and 2 at 2.95 Å) [NdSe₆ octahedron]", "Y": "6 Se at 2.88 Å [YSe₆ octahedron]", "Se1": "1 Y at 2.88 Å, 2 Nd at 2.94 Å and 3 Na (2 at 2.99 and 1 at 3.05 Å)", "Se2": "2 Y at 2.88 Å, 1 Nd at 2.95 Å and 3 Na (1 at 2.99 and 2 at 3.04 Å)"}, "lowest_mixture_of_other_formulas": [{"formula": "NaNdSe2", "space_group": "R-3m", "share_of_atoms": 0.5, "formation_energy_eV_per_atom": -1.959, "structure_is_from": "the Materials Project"}, {"formula": "NaYSe2", "space_group": "R-3m", "share_of_atoms": 0.5, "formation_energy_eV_per_atom": -1.995, "structure_is_from": "the Materials Project"}], "energy_above_that_mixture_meV_per_atom": 4}, "structure": {"cell": {"a": 7.243, "b": 4.181, "c": 7.287, "beta": 109.34}, "sites": [["Na", "1a", 0, 0, 0], ["Na", "1e", 0.5, 0.5, 0], ["Nd", "1f", 0, 0.5, 0.5], ["Y", "1g", 0.5, 0, 0.5], ["Se", "2m", 0.2533, 0, 0.7386], ["Se", "2n", 0.2619, 0.5, 0.2651]], "relaxed_in": "r²SCAN+rVV10", "before_relaxation": {"source": "a calculated one from the Alexandria database", "space_group": "P2/m", "cell": {"a": 7.303, "b": 4.217, "c": 7.431, "beta": 109.14}, "sites": [["Na", "1a", 0, 0, 0], ["Na", "1e", 0.5, 0.5, 0], ["Nd", "1f", 0, 0.5, 0.5], ["Y", "1g", 0.5, 0, 0.5], ["Se", "2m", 0.252, 0, 0.7346], ["Se", "2n", 0.2628, 0.5, 0.2687]]}}, "notes_on_the_results": {"notes": ["Through its 6 Se, Na1 shares edges with 6 Na, 4 Nd and 2 Y, and corners with 6 Y. Through its 6 Se, Na2 shares edges with 6 Na, 2 Nd and 4 Y, and corners with 6 Nd. Through its 6 Se, Nd shares edges with 6 Na, 2 Nd and 4 Y, and corners with 6 Na. Through its 6 Se, Y shares edges with 6 Na, 4 Nd and 2 Y, and corners with 6 Na.", "No moments survive from a start with parallel spins.", "The band gap is direct, at Γ. The conduction bands are as low at the zone-boundary point k = (0.5, 0.5, −0.5), to within 0.01 eV. Here k is in the reciprocal axes of the conventional cell."], "on_the_method": {"known_error": "On compounds with a large volume per atom in our tests, it missed measured formation enthalpies by 0.06 eV per atom and volumes by 1.7% on average. Its competing phases and elements may have used any of our builds. Put on one zero, their energies agreed within 0.13 meV per atom in nine of ten, but about one magnetic run in fifty ended in another state."}}, "run_times": {"relaxation_and_ground_state": ["The learned potential PET-OMat, first guess at the structure, which DFT may not use (8 atoms): 6 s on 4 vCPUs (AMD EPYC).", "Our DFT code, r²SCAN+rVV10 single point, 2 runs (8 atoms): 22 s (48 k-points, spin-polarised) and 31 s (200 k-points) on 4 vCPUs (Intel Xeon).", "Our DFT code, r²SCAN+rVV10 relaxation (8 atoms, 48 k-points, 6 steps): 25 s on 4 vCPUs (Intel Xeon).", "Our DFT code, r²SCAN+rVV10 single point with band energies (8 atoms, 48 k-points, bands at 114 k-points): 10 s on 16 vCPUs (Intel Xeon).", "Our DFT code, r²SCAN+rVV10 single point with band energies (8 atoms, 48 k-points, bands at 10 k-points): 10 s on 4 vCPUs (Intel Xeon).", "Together these used 8.9 vCPU-minutes."]}}